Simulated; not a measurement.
{"formula": "Rb4Au6S5", "space_group": "P-62c", "property": "spin–orbit splittings at the band edges", "method": {"name": "r²SCAN with spin–orbit coupling", "program": "dft", "known_error": "In our tests on 11 semiconductors with no atom heavier than tellurium, r²SCAN's split-off energies were typically 5% under the measured ones (in Carrier and Wei, arXiv:cond-mat/0403409), while its gaps are usually too narrow, and its spin splittings have had only one test against measurement (Sakano et al., arXiv:1205.3005)."}, "notes": ["The bands, and so the gap, were made self-consistent with spin–orbit coupling, with no atom moved.", "The remaining notes are on the crystal's structure and ground state.", "The gap in r²SCAN+rVV10 is typically 20 to 30% too narrow, by our tests.", "With spin–orbit coupling a gap in r²SCAN+rVV10 is usually too narrow, so it needn't be nearer the real one than the gap without."], "caution": "The crystal's structure or ground state is in some doubt; see the notes after the results.", "structure": {"cell": {"a": 9.891, "c": 9.851}, "sites": [["Rb", "2a", 0, 0, 0], ["Rb", "6h", 0.0676, 0.4199, 0.25], ["Au", "12i", 0.1659, 0.7148, 0.5874], ["S", "4f", "1/3", "2/3", 0.0435], ["S", "6h", 0.2615, 0.2301, 0.25]], "relaxed_in": "r²SCAN+rVV10", "starting_structure": "a measured one from the Crystallography Open Database"}, "values": {"r²SCAN_gap_without_the_coupling_eV": 1.88, "r²SCAN_gap_with_the_coupling_eV": 1.77, "valence_top_at": "Γ", "conduction_bottom_at": "Γ", "valence_spin_splitting_meV": 0, "valence_spin_splitting_coefficient_α_eV_Å": "under 0.05", "conduction_spin_splitting_meV": 0, "conduction_spin_splitting_coefficient_α_eV_Å": "under 0.05"}, "ground_state": {"method": "r²SCAN+rVV10", "program": "dft", "energy_above_hull_meV_per_atom": 0, "magnetic_order": "none"}, "notes_on_the_results": {"notes": ["Without the coupling, neither edge is a threefold level that lies clear of the other bands, so no split-off energy is given.", "Spins at the valence edge: the band's two branches lie within 1 meV of each other. Near Γ they have no splitting that is linear in k, or one with a coefficient under 0.05 eV Å.", "Spins at the conduction edge: the band's two branches lie within 1 meV of each other. Near Γ they have no splitting that is linear in k, or one with a coefficient under 0.05 eV Å.", "The remaining notes are on the crystal's structure and ground state.", "Learned potentials relaxed some other structures of this formula and put them higher, and DFT didn't calculate them, so one may still be lower.", "The ground state's band edges weren't searched for again with spin–orbit coupling, so its gap with that may be too wide."]}, "run_times": {"this_property": ["r²SCAN single point (30 atoms, 3×3×3 k-mesh): 34 s on 4 vCPUs (AMD EPYC).", "r²SCAN single point (30 atoms, 4×4×4 k-mesh): 18 s on 16 vCPUs (AMD EPYC).", "r²SCAN single point with band energies (30 atoms, 3×3×3 k-mesh, bands at 39 k-points): 45 s on 16 vCPUs (AMD EPYC).", "r²SCAN single point with band energies (30 atoms, 3×3×3 k-mesh, bands at 3 k-points): 38 s on 4 vCPUs (AMD EPYC).", "r²SCAN+SOC single point with band energies (30 atoms, 3×3×3 k-mesh, with a search for the band edges over many further k-points): 4.2 min on 16 vCPUs (AMD EPYC).", "Together these used 88 vCPU-minutes."]}}